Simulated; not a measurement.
{"formula": "Rb4Ge(P2S6)2", "space_group": "C2/c", "property": "an insulator's quasiparticle gap, as photoemission measures it", "method": {"name": "G₀W₀, starting from the crystal as relaxed in r²SCAN+rVV10", "program": "dft", "settings": {"start": "PBE"}, "as_run": ["G₀W₀ from PBE, by the DFT code, on the structure that r²SCAN+rVV10 relaxed in the DFT code, with the screening's full dependence on frequency and without spin–orbit coupling or phonons."], "by_quantity": ["band gap, least direct gap: G₀W₀ from PBE"], "in_general": "One step of many-body perturbation theory corrects a starting functional's band edges for screened exchange and correlation. Excitons, phonons and spin–orbit coupling, which usually lower absorption edges, are left out. Started from r²SCAN it averaged 0.1 eV above 24 simple solids' measured gaps, and started from HSE06 0.3, scattering by 0.2. From r²SCAN, shallow filled d levels left gaps too narrow, by 1.4 eV in CuCl and 0.5 in ZnO, probably partly because our basis is incomplete. The DFT code calculates the quasiparticle levels. Our own scripts extrapolate them in plane waves and k-points, interpolate the corrections onto the crystal's denser bands, and for heavy atoms may estimate spin–orbit coupling from its effect in r²SCAN.", "caveats": ["One step of GW depends on its start. From PBE it usually leaves gaps too narrow, most with shallow filled d levels, or where it more than doubles PBE's gap."]}, "notes": ["G₀W₀ from PBE, by the DFT code, on the structure that r²SCAN+rVV10 relaxed in the DFT code, with the screening's full dependence on frequency and without spin–orbit coupling or phonons."], "caution": "Some of these results are doubtful; see the notes after them.", "values": {"band_gap_by_G₀W₀_from_PBE_in_eV": 3.77, "least_direct_gap_by_G₀W₀_from_PBE_in_eV": 3.82, "excess_of_the_least_direct_gap_over_the_band_gap_by_G₀W₀_from_PBE_in_eV": 0.04}, "structure": {"cell": {"a": 12.175, "b": 7.989, "c": 23.532, "beta": 100.16}, "sites": [["Rb", "8f", 0.0913, 0.0756, 0.1874], ["Rb", "8f", 0.1873, 0.4783, 0.5479], ["Ge", "4e", 0, 0.5268, 0.25], ["P", "8f", 0.0913, 0.2959, 0.8726], ["P", "8f", 0.1483, 0.4357, 0.3843], ["S", "8f", 0.0442, 0.2997, 0.4204], ["S", "8f", 0.0693, 0.3414, 0.6809], ["S", "8f", 0.0705, 0.2141, 0.9484], ["S", "8f", 0.1425, 0.3686, 0.2936], ["S", "8f", 0.1843, 0.1656, 0.8267], ["S", "8f", 0.1938, 0.0624, 0.5779]], "relaxed_in": "r²SCAN+rVV10", "starting_structure": "a measured one from the Crystallography Open Database"}, "notes_on_the_results": {"notes": ["Band gap by G₀W₀: 3.77 eV, indirect, from the zone-boundary point k = (0.5, 0.5, −0.5) to Γ. The least direct gap is 3.82 eV, at Γ. Other k-points, in another valley or along a flat band, lie so near an edge in energy that whether the gap is direct is too close to tell. Taken at face value, the valence band is about as high at a point near k = (0.5, 0, −0.5) as at the zone-boundary point k = (0.5, 0.5, −0.5). In r²SCAN+rVV10 the valence-band top is at a point near k = (0.48, 0, −0.48), where G₀W₀'s band is too near its own top to tell which is higher. Here k is in the reciprocal axes of the conventional cell.", "In PBE, G₀W₀'s two edge states lie 2.16 eV apart. With bare exact exchange in place of PBE's exchange and correlation they would lie 9.5 eV apart, so screening takes back 5.8 eV. The quasiparticles' weights Z are 0.75 at the top and 0.78 at the bottom.", "Convergence: 9 k-points, with the screening and the empty bands cut off at 100 eV, give an unconverged 3.80 eV. Extrapolating the mesh, from 3 and 9 points, changes that by 0.00 eV. Extrapolating the basis, by runs with harder PAW files and cutoffs of up to 220 eV on a coarser mesh, and by a remainder that is fitted to higher cutoffs in small cells, changes it by −0.02 eV. An edge lies between the mesh's points, where the correction is interpolated. The numerical error is about ±0.05 eV, mostly from the basis.", "Spin–orbit coupling changes r²SCAN's gap by under 0.02 eV."], "on_the_method": {"caveats": ["An edge lies between the mesh's points, where the correction is interpolated. The numerical error is about ±0.05 eV, mostly from the basis."], "uncertainty_of_the_calculation": {"band gap": "0.05 eV"}}}, "run_times": {"this_calculation": ["G₀W₀@PBE quasiparticle energies with their ground state, 3 runs (42 atoms): from 13 min (2 k-points, 2,700 bands, 100 eV screening cutoff) to 17 min (2 k-points, 2,894 bands, 105 eV screening cutoff) on 16 vCPUs (AMD EPYC), summing to 46 min.", "G₀W₀@PBE quasiparticle energies with their ground state, 3 runs (42 atoms): from 34 min (9 k-points, 2,700 bands, 100 eV screening cutoff) to 2.0 h (2 k-points, 8,489 bands, 220 eV screening cutoff) on 60 vCPUs (AMD EPYC), summing to 3.6 h.", "G₀W₀@PBE quasiparticle energies with their ground state, out of memory (42 atoms, 2 k-points, 260 eV screening cutoff): 2 s on 60 vCPUs (AMD EPYC).", "r²SCAN+rVV10 single point with band energies (42 atoms, 12 k-points, bands at 3 k-points): 11 s on 16 vCPUs (AMD EPYC).", "r²SCAN single point, 2 runs (42 atoms): 6 s (12 k-points) and 11 s (36 k-points) on 16 vCPUs (AMD EPYC).", "r²SCAN single point with band energies, 3 runs (42 atoms, 12 k-points): from 10 s (bands at 3 k-points) to 19 s (bands at 37 k-points) on 16 vCPUs (AMD EPYC), summing to 45 s.", "r²SCAN+SOC single point with band energies (42 atoms, 12 k-points, with a search for the band edges over many further k-points): 45 s on 16 vCPUs (AMD EPYC).", "Together these used 232 vCPU-hours."]}}